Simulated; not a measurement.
{"formula": "Mg2SiSe4", "space_group": "Pnma", "property": "point defect", "of": {"defect": "F on Se's site", "site": ["Se", "4c", 0.4076, 0.25, 0.2646]}, "method": {"name": "HSE06 supercell at one k-point, with the atoms held where r²SCAN left them after a search in PBEsol, and corrected for its size", "program": "VASP 6.6.1, with our DFT code for the band gap and the permittivities, and pydefect 0.10.1 for the correction", "known_error": "Twenty donors' levels were 0.13 eV from measured ones on average, but the eight deeper than 0.1 eV were 0.3 off and the worst 1.2."}, "notes": ["Only the nearest neighbours are listed, so longer bonds may be left out.", "The remaining notes are on the crystal's structure and ground state.", "The gap in r²SCAN is typically 20 to 30% too narrow, by our tests."], "caution": "Some of these results are doubtful; see the notes after them.", "structure": {"cell": {"a": 13.405, "b": 7.831, "c": 6.254}, "sites": [["Mg", "4a", 0, 0, 0], ["Mg", "4c", 0.2318, 0.25, 0.4939], ["Si", "4c", 0.4111, 0.25, 0.9045], ["Se", "4c", 0.0677, 0.25, 0.7431], ["Se", "4c", 0.4076, 0.25, 0.2646], ["Se", "8d", 0.1673, 0.5212, 0.2491]], "relaxed_in": "r²SCAN", "starting_structure": "a calculated one from the Materials Project"}, "values": {"host_band_gap_eV": 3.07, "stable_charges": [1, -1], "transition_levels": [{"charges": "+1/-1", "above_valence_band_eV": 2.07, "below_conduction_band_eV": 0.99}]}, "ground_state": {"method": "r²SCAN", "program": "our DFT code", "energy_above_hull_meV_per_atom": 0, "magnetic_order": "none"}, "notes_on_the_results": {"notes": ["Charges from +1 to −1 were calculated, in a supercell of 56 atoms whose images lie 10.0 Å apart. There, at one mean-value k-point, away from Γ, VASP relaxed eleven defect structures with PBEsol, and then, with r²SCAN, the best at each charge that the defect held. A relaxation stops, often at its first step in the second functional, once it is predicted to gain under 4 meV more in the first or 8 meV in the second, and that gain is counted. One that runs out of steps may have up to 50 meV left. The size correction (after Kumagai and Oba) uses a static permittivity of 9.4 to 10.7 by axis. Of three sites it is on the one that is lowest at a charge of +1, by 0.13 and 0.17 eV in PBEsol. Its other charges were started only there, and on another site its levels may differ.", "VASP then ran HSE06 on three of the defect's structures and on the perfect cell, with the atoms held. Those are the states that were stable in r²SCAN or might become so, and the hybrid hasn't tested any other charge. The valence-band top is the perfect cell's highest level, moved by r²SCAN's step from its k-point to the true top, and the gap of 3.1 eV is HSE06's by our DFT code.", "As the Fermi level rises through the gap, the defect's charge goes from +1 to −1. (+1/−1) lies 2.07 eV above the valence-band top and 0.99 eV below the conduction-band bottom. It takes more than one electron at once (negative U), and there the charge 0 lies 0.37 eV higher.", "Counting from the valence-band top, the study from r²SCAN's energies, in the same gap, has (+1/−1) at 1.99 eV.", "At a charge of +1, it has 1 Si at 1.63 Å, where Se had 1 Si at 2.25 Å and 3 Mg at 2.75 Å (of which 3 Mg are now 3.43 to 3.51 Å away), and lies 0.7 Å off the site. At a charge of −1, it has 3 Mg at 2.06 to 2.15 Å, where Se had 1 Si at 2.25 Å and 3 Mg at 2.75 Å (of which 1 Si is now 3.00 Å away), and lies 0.9 Å off the site.", "HSE06 often makes so wide a gap too narrow, by a few tenths of an eV or, in the widest, by over 2 eV, so levels may lie further from one edge or both than is given, and one just inside the true gap may be missed."]}, "run_times": {"this_property": ["Our DFT code, r²SCAN single point (28 atoms, 18 k-points): 23 s on 4 vCPUs (AMD EPYC).", "Our DFT code, HSE06 single point (28 atoms, 18 k-points): 1.9 min on 32 vCPUs (AMD EPYC).", "Our DFT code, r²SCAN single point with band energies (28 atoms, 32 k-points, bands at 4 k-points): 14 s on 16 vCPUs (AMD EPYC).", "Our DFT code, r²SCAN DFPT Γ-point phonons, permittivity and Born charges with their ground state (28 atoms, 24 k-points, further k-points of its own for the field's response): 3.7 min on 16 vCPUs (AMD EPYC).", "pydefect, finite-size charge corrections, 12 runs: 2 to 3 s each on 4 vCPUs, summing to 29 s.", "Its runs, timed or not, include those on the perfect crystal, and the semilocal search for the defect's structures."]}}